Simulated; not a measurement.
{"formula": "Ni3TiSe2S2", "space_group": "Cmm2", "property": "effective masses", "method": {"name": "r²SCAN without spin–orbit coupling or phonons, as the bare bands' conductivity masses, averaged over each edge's carriers at 300 K", "program": "The DFT code and BoltzTraP2 26.3.1", "known_error": "Our tests don't cover masses that fail their checks, or that are from a gap under 0.1 eV."}, "notes": ["The remaining notes are on the crystal's structure and ground state.", "r²SCAN's large moments can open a gap in a chalcogenide or pnictide of Fe, Co or Ni that is really a metal, as FeSe is, though a real gap may also be over twice as wide.", "r²SCAN can choose the wrong magnetic order, or give one to a crystal that really has none."], "caution": "Some of these results are doubtful; see the notes after them.", "structure": {"cell": {"a": 7.458, "b": 7.827, "c": 5.375}, "sites": [["Ni", "2a", 0, 0, 0], ["Ni", "4c", 0.25, 0.25, 0.4588], ["Ti", "2a", 0, 0, 0.5014], ["Se", "4e", 0, 0.2556, 0.7465], ["S", "4d", 0.2444, 0, 0.247]], "relaxed_in": "r²SCAN", "starting_structure": "a calculated one from the Open Quantum Materials Database"}, "values": {"electron_mass_mₑ": null, "hole_mass_mₑ": null}, "ground_state": {"method": "r²SCAN", "program": "dft", "energy_above_hull_meV_per_atom": 99, "magnetic_order": "antiferromagnetic"}, "notes_on_the_results": {"notes": ["Carrier masses, by BoltzTraP2 on the DFT code's bands in r²SCAN without spin–orbit coupling, whose gap is 0.06 eV. They are averaged over the carriers in all of a band edge's valleys at 300 K, with one relaxation time, and over magnetic domains. The figures in these notes are only a guide, and aren't given as values.", "Electrons: 1.07 mₑ along b, 1.30 along a and 6.37 along c, with a harmonic mean of 1.61. Their density-of-states mass, with all bands and valleys, is 4.84 mₑ. At the edge's own wavevector, the next band of its spin lies 0.19 eV higher. Among the states within 0.1 eV of the edge, that vertical distance falls to zero.", "Holes: 1.79 mₑ along b, 1.85 along a and 1.90 along c, with a harmonic mean of 1.85. Their density-of-states mass, with all bands and valleys, is 3.47 mₑ. At the edge's own wavevector, the next band of its spin lies 0.33 eV lower. Among the states within 0.1 eV of the edge, that vertical distance falls to about 0.08 eV.", "The magnetic cell is twice as large as the crystal's primitive cell. That folds the bands, so the next band can be the same one, brought from another wavevector.", "With a gap under 0.1 eV the masses are unsure, since a slight error in the levels could close it, or change a light mass greatly.", "The remaining notes are on the crystal's structure and ground state.", "In its magnetic order, a distortion strains the crystal by up to 0.5% and shifts atoms by up to 0.03 Å, which is averaged out in the structure that is given."]}, "run_times": {"this_property": ["r²SCAN single point with band energies, 7 runs (16 atoms, 300 k-points, spin-polarised): from 39 s (bands at 2 k-points) to 2.7 min (bands at 320 k-points) on 16 vCPUs (AMD EPYC), summing to 12 min.", "BoltzTraP2, band interpolation and Boltzmann transport (16 atoms, 14 bands, 598 irreducible k-points): 49 s on 4 vCPUs (AMD EPYC).", "Together these used 3.4 vCPU-hours."]}}